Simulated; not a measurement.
{"formula": "Ge7Si9", "space_group": "P1", "property": "spin–orbit splittings at the band edges", "method": {"name": "r²SCAN with spin–orbit coupling", "program": "dft", "known_error": "In our tests on 11 semiconductors with no atom heavier than tellurium, r²SCAN's split-off energies were typically 5% under the measured ones (in Carrier and Wei, arXiv:cond-mat/0403409), while its gaps are usually too narrow, and its spin splittings have had only one test against measurement (Sakano et al., arXiv:1205.3005)."}, "notes": ["The bands, and so the gap, were made self-consistent with spin–orbit coupling, with no atom moved.", "Coordinates of k are in the reciprocal axes of the conventional cell."], "values": {"r²SCAN_gap_without_the_coupling_eV": 0.68, "r²SCAN_gap_with_the_coupling_eV": 0.63, "valence_top_at": "Γ", "conduction_bottom_at": "zone-boundary point k = (0, 0, 0.5)", "valence_split_off_energy_eV": 0.16, "valence_spin_splitting_meV": 0, "valence_spin_splitting_coefficient_α_eV_Å": "under 0.05", "conduction_spin_splitting_meV": 0, "conduction_spin_splitting_coefficient_α_eV_Å": "under 0.05"}, "structure": {"cell": {"a": 7.828, "b": 7.829, "c": 11.069, "alpha": 89.99, "beta": 90, "gamma": 90}, "sites": [["Ge", "1a", 0, 0, 0], ["Ge", "1a", 0.0006, 0.0043, 0.5034], ["Ge", "1a", 0.0023, 0.7458, 0.6272], ["Ge", "1a", 0.2457, 0.7484, 0.2486], ["Ge", "1a", 0.2487, 0.4961, 0.377], ["Ge", "1a", 0.2521, 0.0038, 0.3738], ["Ge", "1a", 0.4963, 0.2509, 0.6256], ["Ge", "1a", 0.4981, 0.0045, 0.9979], ["Ge", "1a", 0.4991, 0.7458, 0.122], ["Ge", "1a", 0.7452, 0.7487, 0.7531], ["Ge", "1a", 0.7463, 0.0005, 0.3769], ["Ge", "1a", 0.7481, 0.2548, 0.2487], ["Ge", "1a", 0.7524, 0.2514, 0.7525], ["Ge", "1a", 0.7525, 0.7451, 0.2507], ["Si", "1a", 0.0004, 0.4999, 0.9997], ["Si", "1a", 0.002, 0.2535, 0.1246], ["Si", "1a", 0.0018, 0.2542, 0.6276], ["Si", "1a", 0.2462, 0.2519, 0.7518], ["Si", "1a", 0.2485, 0.0005, 0.8713], ["Si", "1a", 0.2491, 0.4995, 0.8754], ["Si", "1a", 0.2499, 0.2517, 0.2468], ["Si", "1a", 0.2525, 0.7482, 0.7522], ["Si", "1a", 0.4959, 0.2542, 0.124], ["Si", "1a", 0.4958, 0.749, 0.6252], ["Si", "1a", 0.4977, 0.4958, 0.9977], ["Si", "1a", 0.4976, 0.9974, 0.5027], ["Si", "1a", 0.5007, 0.5025, 0.5011], ["Si", "1a", 0.749, 0.4989, 0.8796], ["Si", "1a", 0.7496, 0.001, 0.8756], ["Si", "1a", 0.7494, 0.4993, 0.3797], ["Si", "1a", 0.9974, 0.496, 0.5017], ["Si", "1a", 0.9991, 0.7463, 0.1227]], "relaxed_in": "r²SCAN", "starting_structure": "a calculated one from the Open Quantum Materials Database"}, "ground_state": {"method": "r²SCAN", "program": "dft", "energy_above_hull_meV_per_atom": 9, "magnetic_order": "none"}, "notes_on_the_results": {"notes": ["Without the coupling, the valence edge at Γ has three levels within 23 meV. With it, the second pair of levels there lies 15 meV lower than the first, and the third 170 meV lower. That fits one threefold level which the crystal field has split, with a split-off energy of 162 meV, though the levels' orbitals weren't examined.", "Without the coupling, the conduction edge isn't a threefold level that lies clear of the other bands, so it gets no split-off energy.", "Spins at the valence edge: the band's two branches lie within 1 meV of each other. Near Γ they have no splitting that is linear in k, or one with a coefficient under 0.05 eV Å. The fit gives about 0.022, which is too small to be resolved here.", "Spins at the conduction edge: the band's two branches lie within 1 meV of each other. Near the zone-boundary point k = (0, 0, 0.5) they have no splitting that is linear in k, or one with a coefficient under 0.05 eV Å. The fit gives about 0.010, which is too small to be resolved here.", "The remaining notes are on the crystal's structure and ground state.", "At its size, the gap in r²SCAN is typically 20 to 40% too narrow, by our tests, and can be under half the real one."]}, "run_times": {"this_property": ["r²SCAN+SOC single point with band energies (32 atoms, 24 k-points, with a search for the band edges over many further k-points): 3.6 min on 16 vCPUs (AMD EPYC)."]}}